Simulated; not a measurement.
{"formula": "LiTl(BF4)2", "space_group": "R-3", "property": "effective masses", "method": {"name": "r²SCAN without spin–orbit coupling or phonons, as the bare bands' conductivity masses, averaged over each edge's carriers at 300 K", "program": "The DFT code and BoltzTraP2 26.3.1"}, "notes": ["A carrier's mass is the harmonic mean over directions.", "The distance to the next band is the least at one k-point, among the states within 0.1 eV of the edge.", "Spin–orbit coupling on its heavy atoms can change the masses markedly.", "Values are capped at 50 mₑ. A heavier mass is only rough, and the interpolation's noise can make it far too light.", "Coordinates of k are in the reciprocal axes of the conventional cell.", "The remaining notes are on the crystal's structure and ground state.", "Without spin–orbit coupling, the gap in r²SCAN of a halide of Tl or Pb is typically about 10% too narrow.", "With spin–orbit coupling a gap in r²SCAN is usually too narrow, so it needn't be nearer the real one than the gap without."], "caution": "Some of these results are doubtful; see the notes after them.", "values": {"electron_mass_mₑ": 1.1, "electron_masses_by_direction_mₑ": {"in the ab plane": 1.1, "along c": 1.0}, "electron_density_of_states_mass_mₑ": 1.1, "effective_density_of_conduction_states_at_300_K_per_cm3": 2.7e+19, "conduction_bottom_at": "zone-boundary point k = (0, 0, 1.5)", "distance_to_the_next_conduction_band_eV": 1.7, "hole_mass_mₑ": 6.0, "hole_masses_by_direction_mₑ": {"in the ab plane": 4.1, "along c": "over 50"}, "hole_density_of_states_mass_mₑ": 15, "effective_density_of_valence_states_at_300_K_per_cm3": 1.4e+21, "valence_top_at": "near k = (0.62, −0.31, 0.5)", "distance_to_the_next_valence_band_eV": 1.28}, "structure": {"cell": {"a": 4.869, "c": 22.312}, "sites": [["Li", "3a", 0, 0, 0], ["Tl", "3b", 0, 0, 0.5], ["B", "6c", 0, 0, 0.2612], ["F", "6c", 0, 0, 0.1975], ["F", "18f", 0.0417, 0.4178, 0.3861]], "relaxed_in": "r²SCAN", "starting_structure": "a calculated one from the Alexandria database"}, "ground_state": {"method": "r²SCAN", "program": "dft", "energy_above_hull_meV_per_atom": 0, "magnetic_order": "none"}, "notes_on_the_results": {"notes": ["Holes, whose edge lies at a point near k = (0.62, −0.31, 0.5): 4.11 mₑ in the ab plane and 61 along c, with a harmonic mean of 5.96. Their density-of-states mass, with all bands and valleys, is 14.8 mₑ. At the edge's own wavevector, the next band lies 1.44 eV lower. Among the states within 0.1 eV of the edge, that vertical distance falls to about 1.28 eV."], "on_the_method": {"known_error": "We have no test on bands as narrow as its holes', whose masses depend strongly on the functional, and whose real carriers often hop as small polarons."}}, "run_times": {"this_property": ["r²SCAN single point with band energies, 3 runs (12 atoms, 64 k-points): from 9 s (bands at 1 k-point) to 15 s (bands at 76 k-points) on 4 vCPUs (Intel Xeon), summing to 36 s.", "r²SCAN single point with band energies, 3 runs (12 atoms, 64 k-points): from 9 s (bands at 299 k-points) to 14 s (bands at 320 k-points) on 16 vCPUs (Intel Xeon), summing to 35 s.", "BoltzTraP2, band interpolation and Boltzmann transport (12 atoms, 2 bands, 403 irreducible k-points): 3 s on 4 vCPUs (AMD EPYC).", "Together these used 12 vCPU-minutes."]}}